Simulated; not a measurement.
{"formula": "Hf3CoTe", "space_group": "P2_1/m", "property": "Bader charges", "method": {"name": "r²SCAN, with Bader's analysis of the density", "program": "our DFT code", "known_error": "In our tests on over 100 crystals, our DFT code's and VASP's mean charges of an element differed by 0.01 e in the median, and by about 0.3 e at most, in perchlorates, where our DFT code's match a calculation with all the electrons."}, "notes": ["Sites are numbered by element in the order of the structure's list, and are given only where an element's atoms differ by 0.05 e or more.", "A Bader charge is not an oxidation state: in a salt it's usually smaller, and in an alloy it also counts how the atoms share the space.", "Our own script averages the atoms' charges, and gives any maximum of the density on a bond between two like atoms of a non-metal or metalloid to those atoms.", "Electrons between the atoms, as in an electride, count as an atom's unless the density has a maximum there.", "The values leave out spin–orbit coupling."], "values": {"mean_charges_e": {"Hf": 1.06, "Co": -1.69, "Te": -1.49}, "charges_of_unlike_sites_e": {"Hf1": 1.21, "Hf2": 0.69, "Hf3": 1.28}, "mean_basin_volumes_Å3": {"Hf": 17.2, "Co": 17.9, "Te": 31.3}}, "structure": {"cell": {"a": 7.52, "b": 3.875, "c": 7.489, "beta": 112.23}, "sites": [["Hf", "2e", 0.0186, 0.25, 0.2102], ["Hf", "2e", 0.3264, 0.25, 0.9249], ["Hf", "2e", 0.6958, 0.25, 0.4081], ["Co", "2e", 0.0863, 0.25, 0.5955], ["Te", "2e", 0.6631, 0.25, 0.7862]], "relaxed_in": "r²SCAN", "starting_structure": "a calculated one from the Alexandria database"}, "ground_state": {"method": "r²SCAN", "program": "our DFT code", "energy_above_hull_meV_per_atom": 110, "magnetic_order": "none"}, "run_times": {"this_property": ["Our DFT code, r²SCAN single point with Bader charges (10 atoms, 432 k-points): 40 s on 16 vCPUs (Intel Xeon)."]}}